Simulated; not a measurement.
{"formula": "FeNb2O6", "space_group": "P2_1/c", "property": "electric field gradients and quadrupole couplings", "method": {"name": "r²SCAN+U (U = 2.5 eV on Fe)", "program": "dft", "known_error": "In our tests on 74 crystals, none a known magnet or with a U, 83 quadrupole couplings lay typically 10% from the measured ones, but small ones can be far off, and in four salts with nearly degenerate d orbitals Fe's Mössbauer splittings were mostly 1.6 to 3 times too large."}, "notes": ["The gradients are for atoms at rest. Vzz is the tensor's principal value of largest size. A coupling is the size of eQVzz/h, for the isotope's tabulated quadrupole moment Q (Stone, IAEA, INDC(NDS)-0833, 2021). A site's number counts its element's sites in the structure's order.", "The gradients are those of the magnetic state, whose order, uneven filling of the orbitals or slight distortion can give a site a gradient or an asymmetry that the structure's symmetry forbids. Where it makes a site's atoms differ, the largest is given. An NQR line leaves out the hyperfine field of that order, which would split it.", "The remaining notes are on the crystal's structure and ground state.", "In our tests on oxides, the gap in r²SCAN with a U missed measured ones by 0.5 eV on average, and was about as often too wide as too narrow.", "r²SCAN+U can choose the wrong magnetic order, or give one to a crystal that really has none.", "With a U, an order of the d orbitals can distort a crystal far more than it really does."], "caution": "Some of these results are doubtful; see the notes after them.", "values": {"sites": {"Fe": {"Vzz_1e21_V_per_m2": 13.8, "asymmetry": 0.7}, "Nb1": {"Vzz_1e21_V_per_m2": 6.99, "asymmetry": 0.23, "Vzz_axis": "at 41° to its shortest bond (to O)", "isotope": "93Nb", "quadrupole_coupling_size_MHz": 54.1, "highest_NQR_line_MHz": 8.98}, "Nb2": {"Vzz_1e21_V_per_m2": 7.24, "asymmetry": 0.29, "Vzz_axis": "at 36° to its shortest bond (to O)", "isotope": "93Nb", "quadrupole_coupling_size_MHz": 56.0, "highest_NQR_line_MHz": 9.27}, "O1": {"Vzz_1e21_V_per_m2": 1.83, "asymmetry": 0.44, "isotope": "17O", "quadrupole_coupling_size_MHz": 1.13, "highest_NQR_line_MHz": 0.327}, "O2": {"Vzz_1e21_V_per_m2": -3.07, "asymmetry": 0.51, "isotope": "17O", "quadrupole_coupling_size_MHz": 1.9, "highest_NQR_line_MHz": 0.545}, "O3": {"Vzz_1e21_V_per_m2": 1.5, "asymmetry": 0.43, "isotope": "17O", "quadrupole_coupling_size_MHz": 0.926, "highest_NQR_line_MHz": 0.269}, "O4": {"Vzz_1e21_V_per_m2": -2.34, "asymmetry": 0.78, "isotope": "17O", "quadrupole_coupling_size_MHz": 1.45, "highest_NQR_line_MHz": 0.397}, "O5": {"Vzz_1e21_V_per_m2": -3.25, "asymmetry": 0.54, "isotope": "17O", "quadrupole_coupling_size_MHz": 2.01, "highest_NQR_line_MHz": 0.574}, "O6": {"Vzz_1e21_V_per_m2": -1.76, "asymmetry": 0.8, "isotope": "17O", "quadrupole_coupling_size_MHz": 1.09, "highest_NQR_line_MHz": 0.297}}}, "structure": {"cell": {"a": 5.723, "b": 5.254, "c": 15.717, "beta": 109.81}, "sites": [["Fe", "4e", 0.1561, 0.2383, 0.0004], ["Nb", "4e", 0.159, 0.5465, 0.8345], ["Nb", "4e", 0.4952, 0.5433, 0.6642], ["O", "4e", 0.0124, 0.6092, 0.9168], ["O", "4e", 0.1155, 0.6303, 0.2597], ["O", "4e", 0.1948, 0.6089, 0.5826], ["O", "4e", 0.2983, 0.2286, 0.8987], ["O", "4e", 0.4012, 0.1301, 0.2599], ["O", "4e", 0.4803, 0.7287, 0.8971]], "relaxed_in": "r²SCAN+U (U = 2.5 eV on Fe)", "starting_structure": "a calculated one from the Materials Project"}, "ground_state": {"method": "r²SCAN+U", "program": "dft", "energy_above_hull_meV_per_atom": 49, "magnetic_order": "antiferromagnetic", "kind_of_order_is_decided_in_this_method": false}, "notes_on_the_results": {"notes": ["By Löwdin's projections, Nb1's d orbitals hold 3.03 electrons, and dxy + dx²−y² − (dxz + dyz)/2 − dz² is +0.01, with z along the axis of Vzz; Nb2's d orbitals hold 3.04 electrons, and dxy + dx²−y² − (dxz + dyz)/2 − dz² is −0.02, with z along the axis of Vzz. These counts move charge from anions to cations, so they compare only between sites with like neighbours, and to about 0.03 electron. A positive imbalance makes Vzz more positive, but uneven p orbitals, which aren't counted, often outweigh it.", "Where the asymmetry is near 1, Vzz's sign and axis say little.", "The remaining notes are on the crystal's structure and ground state.", "The crystal's relaxation began in space group P2/c with 36 atoms in the primitive cell, and didn't keep that symmetry.", "The crystal lies 49 meV per atom above another structure of this formula, a measured one (COD 1008356) in space group Pbcn.", "The magnetic order is undecided, since the lowest states are too close to rank with confidence.", "The electrons with a U may settle in several states, and this is the lowest that a search found in this cell."]}, "run_times": {"this_property": ["r²SCAN+U single point with electric field gradients (72 atoms, 48 k-points, spin-polarised): 6.8 min on 16 vCPUs (Intel Xeon).", "r²SCAN+U single point (72 atoms, 48 k-points, spin-polarised): 9.4 min on 16 vCPUs (Intel Xeon).", "Together these used 4.3 vCPU-hours."]}}